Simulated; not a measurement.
{"formula": "P2H4I3", "space_group": "C2/c", "property": "optical response and colour of a metal", "method": {"name": "r²SCAN+rVV10", "program": "dft", "known_error": "In our tests on 21 metals, its reflectance near 633 nm missed the measured one by 4 percentage points in the median, but by 19 to 28 in copper, TiN and AuAl₂, and in an earlier test by 38 in VN."}, "notes": ["The spectrum is that of independent particles, without local fields or spin–orbit coupling. The free electrons' damping isn't calculated, but taken as 0.1 eV. The transitions between bands are smeared by 0.1 eV, and their lifetimes, which would smooth peaks and dips, are left out.", "The lowest plasmon is taken as the first energy at which ε₁ rises through zero with an ε₂ under 2, or under 5 if that zero is sharp. The strongest peak of energy loss can lie far higher."], "caution": "Some of these results are doubtful; see the notes after them.", "values": {"unscreened_plasma_energy_of_free_electrons_eV": 2.61, "least_unscreened_plasma_energy_over_polarisations_eV": 0.16, "polarisation_of_plasmon_and_onset": "in the direction in which the crystal conducts best", "lowest_plasmon_eV": 3.89, "interband_onset_eV": null, "width_of_clear_window_above_plasmon_eV": 0.0, "reflectance_percent": {"450 nm": 24, "550 nm": 36, "633 nm": 38, "650 nm": 38}, "permittivity_at_633_nm": {"ε1": -1.2, "ε2": 0.59}, "interband_ε2": {"0.5 eV": 23, "0.75 eV": 3.3, "1 eV": 1.0, "1.25 eV": 0.65, "1.5 eV": 0.59, "2 eV": 0.49, "3 eV": 1.0, "5 eV": 3.1}, "plasmonic_quality_−ε1/ε2_at_633_nm": 2.0, "colour_CIELAB": {"L*": 65, "a*": 0, "b*": 16, "C*": 16}, "sunlight_absorbed_by_an_opaque_piece_percent": 65, "daylight_through_a_10_nm_film_percent": 77, "width_of_hyperbolic_range_eV": 2.26, "absorption_of_a_small_sphere_in_water_um2_per_um3": {"400 to 700 nm": 20, "700 to 1350 nm": 0.53}, "mean_interband_ε2_from_800_to_2500_nm": 3.1}, "structure": {"cell": {"a": 12.7, "b": 7.494, "c": 8.72, "beta": 91.89}, "sites": [["P", "8f", 0.1961, 0.0149, 0.1488], ["H", "8f", 0.163, 0.1309, 0.0284], ["H", "8f", 0.224, 0.1515, 0.2549], ["I", "4e", 0, 0.9464, 0.25], ["I", "8f", 0.1163, 0.4535, 0.4455]], "relaxed_in": "r²SCAN+rVV10", "starting_structure": "a calculated one from the Alexandria database"}, "ground_state": {"method": "r²SCAN+rVV10", "program": "dft", "energy_above_hull_meV_per_atom": 90, "magnetic_order": "none"}, "notes_on_the_results": {"notes": ["A reflectance is a flat surface's at normal incidence, and the colour is that of its mirror reflection in daylight. They and ε are means over polarisations. The film is free-standing, and the sunlight is AM1.5G. The sphere is far smaller than the wavelength, and a value for a range is a mean over photon energy.", "The crystal is so anisotropic that the film is calculated from the whole tensor of ε, and not from its mean. The film's value is the daylight that passes through flat grains which are much wider than the wavelength, averaged over all their orientations, for unpolarised light that falls face on. A single crystal 10 nm thick would pass 56 to 96%, depending on its orientation. A film whose grains are far smaller than its thickness would pass 70%, by Bruggeman's effective medium. We haven't tested either model of the grains against a measured film, and grains of a size between them can give a value outside both.", "The free electrons' plasma energy is 2.61 eV (4.5 at 19° from a, 0.2 along b and 0.2 at 21° from c). The plasmon is given for light polarised in the direction in which the crystal conducts best. With the transitions between bands, the lowest plasmon lies at 3.89 eV, where that polarisation's ε₁ rises through zero and ε₂, with the free electrons' part, is 2.2. With such a loss a zero counts only if its width is under a fifth of its energy, and this one's width is 0.72 eV.", "Up to 8 eV, the mean ε₂ of the transitions between bands has local peaks of 1.3 at 3.5 eV and 4.6 at 5.3 eV. For light polarised in the direction in which the crystal conducts best, the ε₂ of the transitions between bands is already over 1 at 0.3 eV, the lowest energy that is looked at, so no onset is given. It is over 1 at the plasmon, so no clear window, in which it would stay under 1, opens there.", "At 633 nm, by axis, ε is −11 + 1.3i at 19° from a, 3.7 + 0.14i at 21° from c and 3.9 + 0.31i along b. Depending on the polarisation, the reflectance runs from 10 to 94%, a contrast of 84 points.", "Between 0.5 and 5 eV, a small sphere of it in water absorbs with its most prominent peak at 2.40 eV, where its cross-section for each volume is 40 μm² per μm³ and ε is −4.1 + 2.0i for the polarisation that absorbs most. The sphere's plasmon needs ε₁ near −3.5 and a small ε₂.", "From 0.32 eV to 2.58 eV the crystal is hyperbolic: ε₁ is negative for one polarisation and positive for another, and in both larger in size than ε₂. The loss matters least at 1.16 eV, where ε is −43 + 3.0i at 19° from a and 3.6 + 0.06i at 21° from c. Its lower end is set by the negative ε₁, and just beyond it ε is −570 + 572i at 19° from a. Its upper end is set by the negative ε₁, and just beyond it ε is −3.0 + 3.1i at 20° from a.", "Local fields would change ε most for light polarised perpendicular to its chains. Its free electrons move almost only along one direction. Such a metal often opens a gap by a Peierls distortion, which needs a larger cell or less symmetry than the relaxation allows.", "The remaining notes are on the crystal's structure and ground state.", "The ground state's bands, in r²SCAN+rVV10, touch or overlap only slightly, and that functional can close a real gap."]}, "run_times": {"this_property": ["r²SCAN+rVV10 single point with independent-particle optics (18 atoms, 84 k-points, 42-point k-mesh for the optics, 182 bands, k·p interpolation between the k-points): 59 s on 16 vCPUs (Intel Xeon)."]}}